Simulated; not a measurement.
{"material": "amorphous SiO₂/largely crystalline HfO₂ with an oxide layer of 50% Dy and 50% Sm", "family": "dipole layers between amorphous silica and largely crystalline hafnia", "design": {"dopant": "Dy", "codopant": "Sm", "share": 50}, "added_cations_1e14_per_cm2": {"Dy": 3.63, "Sm": 3.63}, "method": "Learned potentials made this structure. NEP89 quenched the two films, and PET-MAD relaxed them, and then, with every mass set to 25 u, melted the middle of the stack at 5000 K, held it at 3200 K for 4.5 ps, cooled it to 1400 K in 9 ps and then to 100 K, and relaxed it. r²SCAN in our DFT code at 500 eV (PAW, Γ point, dipole correction) then relaxed it for up to 12 steps, towards 0.12 eV/Å. Atoms tagged 0 stayed where the potentials put them, and those tagged 2 moved as one body. The undoped stacks' and crystalline oxides' values were calculated beforehand in our DFT code, with the same PAW files. A threshold shift is the vacuum step of a blank, which is the same stack with a layer of HfO₂, less this stack's. The learned potential is poor for open 4f shells, so it melted Y in place of Dy, and only the DFT relaxation tells the two apart. There Dy is trivalent, with its 4f electrons held in the core, so their levels are left out of the gap. The learned potential is poor for open 4f shells, so it melted Y in place of Sm, and only the DFT relaxation tells the two apart. There Sm is trivalent, with its 4f electrons held in the core, so their levels are left out of the gap.", "check_against_measurements": "This method missed its check: for six elements, differences between mean shifts were 0.32 V off, where 0.25 was allowed and predicting no change gives 0.44. That supports a large change's direction, and not its size. The other quantities are unchecked. Measured with Dy alone, in other stacks: about −0.25 V from a 1 nm cap, of which an unknown share reached the interface (Van Elshocht et al., Journal of Vacuum Science and Technology B 27, 209, 2009). No measured shift was compared for Sm.", "limits": "There is no silicon channel, gate metal or fixed charge, and the layer was put at the interface by hand. The potentials have no explicit long-range electrostatics. PET-MAD's energies favour large dipoles more than r²SCAN's do, so it probably exaggerates differences between layers. The slab's free faces can set its gap. The melt's height is fixed by an assumed volume for each oxide, which the added thickness mostly repeats.", "note": "This is one small glass. Its step scatters from glass to glass by 0.6 to 1.2 V, depending on the layer, so only the mean of many is a prediction. A state's shares are as our DFT code divides it among the atoms, and another division would give other shares.", "caution": "Some of these results are doubtful; see the notes after them.", "zero_of_the_shifts": "The blank only adds HfO₂ to HfO₂, which should shift nothing, yet its vacuum step lies 0.26 ± 0.05 V from that of the stack with no layer, for an unknown cause. So the zero of these shifts is unsure by about that much, and those from the blank were mostly more negative than the measured ones.", "threshold_shift_of_all_cells_V": {"mean": -0.524, "standard_error": 0.077, "cells": 128, "mean_from_the_stack_with_no_layer": -0.259}, "r2SCAN": {"vacuum_step_hafnia_less_silica_eV": -1.952, "slab_gap_eV": 3.711, "highest_filled_state_shares": {"O": 0.94, "Si": 0.0, "Hf": 0.05, "Sm": 0.0, "Dy": 0.0}, "lowest_empty_state_shares": {"O": 0.43, "Si": 0.0, "Hf": 0.57, "Sm": 0.0, "Dy": 0.0}, "threshold_shift_V": 0.946, "largest_force_left_eV_per_angstrom": 0.263, "dopants": {"Dy": {"effective_coordination_number": 6.1, "oxygen_bond_angstrom": 2.335, "share_of_its_oxygens_on_Si": 0.45, "share_of_its_oxygens_on_Hf": 0.59}, "Sm": {"effective_coordination_number": 4.88, "oxygen_bond_angstrom": 2.29, "share_of_its_oxygens_on_Si": 0.47, "share_of_its_oxygens_on_Hf": 0.47}}, "Si_O_Si_bridges": 40, "oxygens_on_one_Si": 16, "O_O_bonds": 0}, "structure_from_the_learned_potentials": {"cell_angstrom": [10.5, 10.5, 29.0], "elements": "O Si O Si O O O O O O Si O Si O O O O Si O Si O O O Si O O Si O O O O Si Si Si O O Si O Si O O O O O O O Si Si Si O Si O Si Si O Si O O O O Si O Si Si O O O O O O Si O O Hf O O Hf Hf Hf Hf O Hf O O Hf O Hf Hf Hf Hf O Hf O O O Hf O O Hf Hf O O O O O O O O O O O Hf Hf O O O O O Hf O Hf Hf O Hf Hf O O O Hf O O O O O O O Hf O O O O O O O O O O O Sm O Sm Dy Sm O O Dy Dy O O O O Dy Sm O", "tags": "01110011101001001010010001100110000011100011000111010000011110111111101121121222211212222111122112211222212212121121222121121112222112111112121111111111111111111111", "positions_angstrom": [[3.092, 1.121, 7.531], [0.65, 9.454, 10.413], [5.486, 5.78, 9.472], [6.842, 8.503, 11.102], [2.183, 6.984, 5.74], [3.866, 6.94, 7.78], [1.629, 2.243, 9.445], [10.136, 8.393, 9.683], [5.58, 1.545, 12.004], [9.058, 6.115, 8.449], [5.172, 0.059, 12.564], [5.565, 9.463, 7.372], [1.804, 0.98, 8.496], [0.211, 5.924, 10.51], [3.583, 2.873, 5.717], [0.832, 9.074, 6.378], [8.683, 2.126, 10.503], [8.568, 6.41, 6.938], [1.755, 10.088, 9.41], [7.041, 9.083, 7.934], [3.903, 4.361, 8.014], [1.436, 4.646, 12.679], [1.005, 6.893, 8.051], [4.42, 4.039, 6.5], [9.868, 6.897, 6.049], [7.805, 4.615, 10.134], [7.852, 10.029, 13.429], [9.535, 0.22, 5.37], [8.294, 2.97, 7.999], [10.456, 2.553, 12.495], [5.503, 9.348, 11.486], [8.001, 0.454, 5.903], [0.483, 0.132, 6.105], [3.167, 1.306, 5.926], [6.786, 10.088, 5.165], [8.024, 4.979, 6.316], [7.38, 8.666, 15.892], [1.207, 8.292, 14.592], [2.36, 7.154, 15.037], [7.524, 7.674, 7.18], [7.779, 2.079, 5.724], [0.487, 0.898, 7.552], [7.13, 8.86, 9.542], [3.409, 6.642, 18.28], [7.997, 10.326, 7.432], [5.934, 3.531, 6.706], [3.774, 6.914, 6.136], [7.75, 3.08, 9.566], [5.264, 2.91, 11.191], [3.674, 0.007, 13.072], [7.532, 3.424, 6.648], [5.875, 4.389, 11.795], [3.947, 5.738, 8.887], [5.308, 9.598, 5.775], [4.627, 8.132, 5.424], [0.841, 7.464, 6.527], [4.285, 0.281, 5.358], [8.472, 9.536, 14.876], [6.293, 10.312, 13.733], [10.452, 0.24, 11.219], [9.516, 1.486, 11.739], [4.343, 5.45, 5.672], [10.347, 6.806, 9.215], [6.504, 5.443, 10.659], [6.147, 2.708, 9.803], [3.583, 7.848, 15.911], [3.699, 3.242, 11.419], [2.902, 5.695, 10.062], [1.707, 5.872, 15.797], [1.712, 0.873, 5.293], [3.148, 8.06, 17.474], [7.997, 8.97, 12.181], [3.881, 3.095, 21.828], [10.407, 7.209, 20.124], [5.205, 4.309, 19.119], [9.082, 8.341, 23.783], [7.798, 6.546, 18.396], [10.378, 3.09, 23.411], [2.467, 8.343, 22.31], [5.13, 3.091, 23.413], [6.602, 10.091, 22.021], [8.905, 2.39, 16.789], [8.977, 3.238, 18.617], [9.131, 6.59, 21.825], [1.621, 10.205, 19.479], [9.081, 1.343, 23.783], [10.378, 6.59, 23.411], [10.38, 10.09, 23.412], [7.715, 1.341, 22.307], [3.407, 3.011, 19.483], [6.04, 7.152, 19.091], [6.946, 3.077, 19.346], [1.589, 0.465, 17.649], [9.13, 10.089, 21.826], [3.832, 8.344, 23.786], [2.032, 2.005, 16.306], [1.562, 8.175, 17.443], [3.832, 4.847, 23.787], [2.466, 4.844, 22.311], [8.919, 10.297, 19.562], [5.412, 4.498, 14.729], [1.022, 4.841, 23.833], [3.832, 1.344, 23.786], [9.082, 4.842, 23.784], [1.353, 6.593, 22.022], [7.204, 5.251, 17.007], [9.132, 3.091, 21.825], [6.275, 8.34, 23.831], [2.661, 1.274, 20.249], [6.604, 3.09, 22.022], [1.41, 3.086, 18.896], [5.13, 10.09, 23.412], [0.169, 3.756, 14.181], [8.404, 8.264, 20.131], [6.274, 1.34, 23.834], [4.086, 1.448, 16.294], [1.353, 3.091, 22.024], [1.353, 10.093, 22.023], [7.716, 4.841, 22.308], [10.488, 0.996, 20.027], [2.465, 1.342, 22.311], [4.564, 6.12, 19.81], [10.411, 9.138, 18.977], [7.715, 8.341, 22.308], [5.059, 0.357, 17.544], [2.916, 4.846, 20.218], [7.613, 4.852, 20.135], [3.881, 10.092, 21.828], [5.129, 6.59, 23.411], [6.602, 6.59, 22.021], [3.882, 6.594, 21.827], [0.288, 5.12, 20.204], [8.323, 8.118, 17.109], [1.024, 8.341, 23.835], [7.659, 1.364, 20.178], [5.089, 1.771, 19.01], [10.368, 3.196, 20.064], [6.896, 2.462, 17.331], [9.872, 6.433, 18.401], [1.024, 1.34, 23.835], [9.708, 5.522, 13.906], [6.274, 4.84, 23.833], [3.172, 3.634, 17.427], [1.829, 8.254, 20.273], [6.903, 7.439, 14.992], [0.333, 3.265, 16.405], [2.888, 6.615, 13.598], [2.233, 3.096, 14.592], [7.519, 5.368, 14.792], [6.356, 9.739, 16.577], [5.216, 3.78, 16.687], [1.404, 5.157, 17.825], [0.697, 6.662, 12.609], [0.921, 0.642, 15.166], [9.059, 0.509, 17.529], [0.073, 9.499, 16.574], [3.567, 4.474, 13.433], [8.7, 3.254, 14.976], [8.596, 0.862, 12.923], [6.842, 6.877, 11.351], [3.82, 9.385, 18.191], [1.656, 10.165, 13.358], [1.678, 4.002, 10.574], [1.261, 8.679, 11.704]]}, "structure_after_r2SCAN": {"cell_angstrom": [10.5, 10.5, 29.0], "elements": "O Si O Si O O O O O O Si O Si O O O O Si O Si O O O Si O O Si O O O O Si Si Si O O Si O Si O O O O O O O Si Si Si O Si O Si Si O Si O O O O Si O Si Si O O O O O O Si O O Hf O O Hf Hf Hf Hf O Hf O O Hf O Hf Hf Hf Hf O Hf O O O Hf O O Hf Hf O O O O O O O O O O O Hf Hf O O O O O Hf O Hf Hf O Hf Hf O O O Hf O O O O O O O Hf O O O O O O O O O O O Sm O Sm Dy Sm O O Dy Dy O O O O Dy Sm O", "tags": "01110011101001001010010001100110000011100011000111010000011110111111101121121222211212222111122112211222212212121121222121121112222112111112121111111111111111111111", "positions_angstrom": [[3.092, 1.121, 7.531], [0.63, 9.527, 10.314], [5.493, 5.814, 9.424], [6.897, 8.537, 11.092], [2.183, 6.984, 5.74], [3.866, 6.94, 7.78], [1.612, 2.149, 9.5], [10.181, 8.335, 9.718], [5.731, 1.596, 12.059], [9.058, 6.115, 8.449], [5.362, 0.108, 12.64], [5.565, 9.463, 7.372], [1.804, 0.98, 8.496], [0.24, 5.881, 10.478], [3.583, 2.873, 5.717], [0.832, 9.074, 6.378], [8.886, 2.481, 10.574], [8.568, 6.41, 6.938], [1.797, 10.037, 9.315], [7.041, 9.083, 7.934], [3.903, 4.361, 8.014], [1.824, 4.642, 12.601], [1.005, 6.893, 8.051], [4.42, 4.039, 6.5], [9.868, 6.897, 6.049], [7.801, 4.722, 10.07], [8.092, 10.073, 13.3], [9.535, 0.22, 5.37], [8.294, 2.97, 7.999], [10.939, 2.296, 12.354], [5.6, 9.403, 11.545], [8.001, 0.454, 5.903], [0.483, 0.132, 6.105], [3.167, 1.306, 5.926], [6.786, 10.088, 5.165], [8.024, 4.979, 6.316], [7.968, 8.536, 15.676], [1.806, 8.397, 14.422], [3.052, 7.266, 14.617], [7.524, 7.674, 7.18], [7.779, 2.079, 5.724], [0.487, 0.898, 7.552], [7.129, 8.861, 9.526], [4.271, 6.36, 17.784], [7.997, 10.326, 7.432], [5.934, 3.531, 6.706], [3.774, 6.914, 6.136], [7.835, 3.177, 9.562], [5.379, 2.882, 11.144], [3.883, 0.05, 13.212], [7.532, 3.424, 6.648], [5.905, 4.411, 11.712], [3.947, 5.738, 8.887], [5.308, 9.598, 5.775], [4.627, 8.132, 5.424], [0.841, 7.464, 6.527], [4.285, 0.281, 5.358], [8.877, 9.518, 14.632], [6.562, 10.382, 13.742], [10.211, 0.297, 10.715], [9.707, 1.534, 11.591], [4.343, 5.45, 5.672], [10.355, 6.782, 9.206], [6.499, 5.509, 10.614], [6.288, 2.658, 9.794], [4.236, 7.924, 15.558], [3.819, 3.179, 11.277], [2.944, 5.807, 10.092], [2.634, 5.763, 15.198], [1.712, 0.873, 5.293], [3.81, 7.783, 17.135], [8.124, 9.01, 12.064], [4.733, 2.814, 21.383], [11.218, 6.924, 19.677], [6.007, 4.04, 18.721], [9.933, 8.06, 23.338], [8.534, 6.242, 18.064], [11.23, 2.809, 22.966], [3.319, 8.062, 21.865], [5.982, 2.81, 22.967], [7.454, 9.81, 21.575], [9.747, 2.021, 16.308], [9.803, 2.863, 18.19], [9.982, 6.309, 21.38], [2.408, 9.941, 19.092], [9.933, 1.062, 23.337], [11.23, 6.309, 22.965], [11.231, 9.809, 22.966], [8.567, 1.06, 21.862], [4.211, 2.795, 19.054], [6.806, 6.962, 18.739], [7.783, 2.782, 18.871], [2.301, 0.097, 17.195], [9.982, 9.808, 21.38], [4.684, 8.062, 23.341], [2.62, 1.961, 16.206], [2.216, 7.606, 17.097], [4.684, 4.566, 23.342], [3.318, 4.563, 21.866], [9.674, 10.017, 19.179], [5.881, 4.466, 14.396], [1.874, 4.56, 23.388], [4.684, 1.063, 23.34], [9.934, 4.561, 23.338], [2.205, 6.312, 21.577], [7.864, 5.043, 16.647], [9.984, 2.81, 21.379], [7.127, 8.059, 23.386], [3.492, 1.018, 19.792], [7.455, 2.809, 21.577], [2.21, 2.674, 18.312], [5.981, 9.809, 22.967], [0.686, 3.702, 14.026], [9.189, 7.965, 19.718], [7.126, 1.059, 23.388], [4.63, 1.238, 16.099], [2.204, 2.81, 21.578], [2.205, 9.812, 21.578], [8.568, 4.56, 21.862], [11.291, 0.734, 19.623], [3.317, 1.061, 21.866], [5.365, 5.852, 19.356], [11.209, 8.858, 18.609], [8.567, 8.06, 21.862], [5.583, 0.079, 17.308], [3.701, 4.578, 19.79], [8.452, 4.608, 19.653], [4.733, 9.811, 21.382], [5.981, 6.309, 22.966], [7.454, 6.309, 21.575], [4.733, 6.313, 21.382], [1.152, 4.834, 19.661], [9.055, 7.876, 16.7], [1.876, 8.06, 23.39], [8.45, 1.087, 19.772], [5.884, 1.536, 18.637], [11.196, 2.895, 19.572], [7.744, 2.144, 16.918], [10.584, 6.19, 17.976], [1.876, 1.059, 23.39], [10.252, 5.534, 13.828], [7.126, 4.559, 23.388], [3.896, 3.563, 17.019], [2.65, 7.973, 19.845], [7.298, 7.425, 14.758], [0.97, 3.398, 16.129], [3.45, 6.824, 13.11], [2.716, 2.801, 14.336], [8.014, 5.376, 14.405], [6.984, 9.507, 16.53], [5.974, 3.431, 16.242], [2.125, 5.09, 17.29], [1.122, 6.776, 12.438], [0.872, 0.862, 15.197], [9.696, 0.152, 17.272], [0.649, 9.165, 16.356], [3.928, 4.561, 13.326], [9.303, 3.112, 14.664], [8.801, 0.925, 12.795], [6.849, 6.914, 11.349], [4.348, 9.102, 17.977], [1.823, 10.57, 13.282], [1.756, 3.983, 10.498], [1.252, 9.046, 11.745]]}, "notes_on_the_results": {"known_limit": "Where our DFT code holds a lanthanide's 4f shell in the core, it uses pslibrary's PAW files with an added f projector. That projector was set by agreement with VASP, so a repeat in VASP isn't wholly independent. "}, "run_times": ["melt and quench of 2 cells with the learned potential PET-MAD, 64 runs (164 atoms): 3,714 to 6,602 s each on 4 vCPUs (AMD EPYC).", "r²SCAN relaxation in our DFT code, 128 runs (164 atoms): 125 to 1,239 s each on 16 vCPUs (AMD EPYC, Intel Xeon).", "HSE06 single point in our DFT code, 4 runs (164 atoms): 522 to 854 s each on 16 vCPUs (AMD EPYC, Intel Xeon)."]}